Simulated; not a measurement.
{"material": "amorphous Sn₄₃In₃₉Ga₁₈ oxide", "family": "amorphous oxide semiconductors", "design": {"base": "Sn", "second": "In", "second_percent": 39, "third": "Ga", "third_percent": 18, "fourth": null, "fourth_percent": 0}, "nominal_atomic_percent": {"Ga": 6.63, "In": 14.36, "O": 63.17, "Sn": 15.84}, "method": "One cell of this glass, which learned potentials quenched from the melt and DFT then relaxed. One cell's values scatter about the glass's. Springs kept the hot anions from pairing. So fast a quench leaves more disorder than a real glass has, and the composition may really crystallise or unmix. VASP then calculated the cells in r²SCAN+rVV10 at one k-point, without spin. A cell counts as relaxed if no force is over 0.15 eV/Å. A learned potential proposes how the ions follow a strain or a field, and directions in which it slides are pinned. That can leave one cell's modulus a fifth too high. The moduli are Voigt's averages, an upper bound. Neighbours are counted within 1.32 times the cation's usual distance to its three nearest anions, and their means are over the cations. The mean bond length averages each kind of bond's median. The formation energy is from the elements' crystals and molecules, whose runs had their own cutoff and k-meshes, with no correction. The electrons' responses are plain r²SCAN's. ε∞ is from our DFT code, by perturbation theory on a 3×3×3 mesh, with the cells as VASP had relaxed them. The ions' part of κ is VASP's, with Born charges from a finite field at one k-point. The spectrum is VASP's, of independent electrons on a 3×3×3 mesh, with the empty bands raised by HSE06's shift. Tauc's line is fitted where α is 30,000 to 200,000 per cm, and no gap is given where it ends well below the cells' lowest transitions. The index is at 633 nm, from our DFT code's ε∞, with that spectrum's dispersion.", "check_against_measurements": {"summary": "Against measurements on dense films and bulk glasses of oxides and oxynitrides, this method's mean error, and its root-mean-square error in a change, were: density 1% low and 5% (45 cases); Young's modulus 18% low and 21% (29 cases); index 1% high and 3% (34 cases); dielectric constant κ 3% low and 37% (76 cases); Tauc gap 13% low and 23% (31 cases, and 1 with no value). Over amorphous materials of all sorts, they were 1% high and 2% for 50 bond lengths, and 1% high and 13% for 53 coordination numbers. No formation energy or thermal conductivity was compared. Those cases had ε∞ from VASP's finite field at one k-point, so the index and κ with our DFT code's ε∞ haven't been compared with measurements.", "properties": {"density": {"bar": "met", "least_change_taken_as_resolved": "12%"}, "Young's modulus": {"bar": "missed, with an error in a change of 21% (23% among films), against a bar of 11% and 64% for predicting no change", "least_change_taken_as_resolved": "26%"}, "refractive index": {"bar": "missed, with an error in a change of 4.1% among films, against a bar of 3.5% and 19% for predicting no change", "least_change_taken_as_resolved": "7%"}, "dielectric constant κ": {"bar": "missed, with an error in a change of 37% (45% among films), against a bar of 15% and 90% for predicting no change", "least_change_taken_as_resolved": "57%"}, "mean bond length": {"bar": "missed, with an error in a change of 2.7% among films, against a bar of 2% and 22% for predicting no change", "least_change_taken_as_resolved": "4%"}, "mean coordination number": {"bar": "missed, with an error in a change of 13% (15% among films), against a bar of 10% and 69% for predicting no change", "least_change_taken_as_resolved": "17%"}}}, "atoms_in_the_cell": {"Ga": 7, "In": 15, "O": 65, "Sn": 16}, "density_g_per_cm3": 6.584, "youngs_modulus_gpa": 128.285, "mean_coordination": 5.553, "mean_bond_length_angstrom": 2.075, "formation_energy_ev_per_atom": -1.817, "static_dielectric_constant": 14.995, "refractive_index": 2.142, "bulk_modulus_gpa": 118.802, "shear_modulus_gpa": 48.592, "electronic_dielectric_constant": 4.34, "hse06_gap_between_levels_at_gamma_ev": 2.334, "failures": [], "structure_from_the_learned_potential": {"cubic_cell_side_angstrom": 10.92, "positions_angstrom": {"Ga": [[2.806, 7.502, 2.671], [7.126, 0.312, 9.507], [3.809, 1.982, 5.128], [5.854, 8.949, 10.442], [0.196, 1.825, 3.425], [10.203, 5.724, 8.232], [5.32, 2.545, 0.03]], "In": [[6.86, 0.666, 5.798], [4.426, 6.04, 10.841], [4.544, 7.124, 5.281], [1.222, 0.008, 6.14], [10.653, 0.63, 9.259], [3.062, 10.401, 10.335], [4.293, 10.226, 2.568], [4.409, 1.343, 8.168], [10.588, 3.774, 0.671], [6.412, 7.988, 2.714], [9.117, 8.225, 10.165], [6.621, 6.692, 7.993], [8.384, 6.448, 5.092], [1.529, 4.968, 3.645], [1.452, 6.955, 10.214]], "O": [[4.582, 3.204, 1.768], [7.586, 9.619, 10.477], [6.239, 6.42, 4.171], [5.112, 10.365, 9.525], [7.196, 4.063, 2.393], [9.883, 3.873, 7.831], [2.042, 9.085, 6.2], [7.668, 4.474, 5.264], [7.405, 2.348, 6.866], [1.062, 0.923, 1.973], [2.832, 10.793, 8.17], [0.403, 5.119, 9.971], [5.201, 8.78, 1.183], [5.789, 4.364, 10.564], [1.468, 7.016, 4.104], [5.108, 8.369, 6.936], [3.138, 5.296, 9.313], [1.608, 4.666, 5.805], [4.226, 8.347, 3.63], [2.848, 6.84, 6.705], [10.171, 6.103, 6.263], [7.628, 1.746, 3.952], [0.967, 10.396, 10.491], [6.383, 10.214, 3.15], [3.606, 5.681, 3.539], [7.046, 4.632, 8.068], [7.667, 7.724, 6.543], [9.261, 10.588, 2.18], [0.011, 8.653, 2.907], [10.34, 8.835, 5.815], [8.292, 10.26, 5.339], [9.885, 9.568, 8.68], [10.307, 2.914, 4.854], [4.851, 0.789, 6.142], [8.397, 6.82, 0.92], [1.979, 3.622, 0.959], [4.323, 3.21, 7.117], [10.807, 8.046, 0.462], [5.774, 6.115, 1.597], [1.735, 2.951, 3.462], [0.088, 0.207, 4.368], [8.49, 8.002, 3.457], [9.375, 5.485, 3.535], [7.267, 10.521, 7.73], [3.012, 8.349, 9.593], [6.206, 1.977, 9.218], [0.411, 2.353, 10.186], [2.117, 1.843, 5.863], [2.447, 9.224, 1.845], [8.659, 3.997, 10.572], [10.843, 1.166, 7.261], [9.766, 2.666, 2.309], [6.665, 1.285, 0.647], [8.722, 1.337, 9.497], [0.358, 5.479, 1.864], [5.846, 7.217, 9.809], [5.066, 3.392, 4.655], [5.099, 5.615, 6.695], [3.665, 2.334, 9.926], [3.638, 1.022, 3.561], [3.804, 0.623, 0.956], [1.826, 3.476, 7.969], [0.639, 7.064, 8.203], [2.763, 6.647, 0.979], [8.708, 6.669, 8.901]], "Sn": [[9.629, 9.689, 4.023], [3.136, 4.883, 7.248], [2.838, 2.093, 1.976], [3.383, 8.843, 7.693], [8.74, 9.322, 7.083], [2.01, 3.57, 9.909], [9.981, 6.941, 2.225], [0.445, 3.055, 6.562], [8.153, 3.084, 8.705], [0.609, 9.947, 1.475], [0.869, 7.315, 6.105], [7.348, 5.11, 0.642], [6.143, 3.857, 6.398], [5.312, 4.675, 3.07], [7.533, 0.68, 2.266], [8.656, 3.552, 3.789]]}}, "structure_relaxed_by_dft": {"cubic_cell_side_angstrom": 10.911, "positions_angstrom": {"Ga": [[2.787, 7.512, 2.673], [7.118, 0.317, 9.512], [3.797, 1.982, 5.129], [5.851, 8.945, 10.444], [0.208, 1.822, 3.416], [10.19, 5.72, 8.234], [5.311, 2.543, 0.027]], "In": [[6.84, 0.655, 5.774], [4.408, 6.052, 10.826], [4.533, 7.115, 5.276], [1.223, 10.904, 6.147], [10.656, 0.632, 9.247], [3.057, 10.371, 10.358], [4.293, 10.219, 2.579], [4.405, 1.331, 8.164], [10.561, 3.773, 0.657], [6.418, 7.976, 2.707], [9.107, 8.231, 10.163], [6.609, 6.694, 7.984], [8.375, 6.437, 5.09], [1.535, 4.96, 3.623], [1.44, 6.953, 10.208]], "O": [[4.589, 3.199, 1.77], [7.587, 9.626, 10.515], [6.238, 6.421, 4.171], [5.111, 10.365, 9.519], [7.201, 4.082, 2.377], [9.864, 3.861, 7.815], [2.057, 9.065, 6.188], [7.658, 4.463, 5.249], [7.383, 2.33, 6.856], [1.074, 0.929, 1.95], [2.807, 10.775, 8.178], [0.386, 5.12, 9.948], [5.184, 8.775, 1.194], [5.763, 4.373, 10.543], [1.461, 7.011, 4.098], [5.106, 8.343, 6.955], [3.13, 5.299, 9.299], [1.615, 4.647, 5.784], [4.209, 8.354, 3.643], [2.834, 6.82, 6.705], [10.166, 6.089, 6.26], [7.607, 1.749, 3.932], [0.957, 10.37, 10.481], [6.399, 10.199, 3.154], [3.607, 5.672, 3.554], [7.044, 4.635, 8.053], [7.664, 7.726, 6.537], [9.279, 10.577, 2.172], [0.025, 8.641, 2.908], [10.344, 8.825, 5.819], [8.325, 10.29, 5.347], [9.878, 9.568, 8.678], [10.294, 2.906, 4.838], [4.832, 0.758, 6.14], [8.377, 6.83, 0.932], [1.988, 3.632, 0.965], [4.31, 3.19, 7.096], [10.793, 8.037, 0.468], [5.751, 6.122, 1.594], [1.757, 2.942, 3.463], [0.118, 0.194, 4.354], [8.491, 8.004, 3.462], [9.378, 5.474, 3.534], [7.249, 10.498, 7.732], [3.03, 8.325, 9.602], [6.196, 1.989, 9.208], [0.411, 2.352, 10.178], [2.101, 1.832, 5.867], [2.44, 9.236, 1.825], [8.634, 3.995, 10.556], [10.815, 1.159, 7.243], [9.756, 2.651, 2.293], [6.68, 1.291, 0.633], [8.724, 1.333, 9.486], [0.355, 5.47, 1.843], [5.864, 7.207, 9.816], [5.068, 3.383, 4.644], [5.085, 5.603, 6.686], [3.649, 2.325, 9.916], [3.643, 1.021, 3.556], [3.836, 0.627, 0.951], [1.808, 3.482, 7.966], [0.634, 7.09, 8.201], [2.747, 6.647, 0.985], [8.689, 6.669, 8.905]], "Sn": [[9.638, 9.676, 4.027], [3.129, 4.867, 7.237], [2.846, 2.09, 1.965], [3.379, 8.834, 7.699], [8.737, 9.324, 7.081], [2.01, 3.571, 9.904], [9.977, 6.933, 2.223], [0.436, 3.051, 6.55], [8.143, 3.076, 8.688], [0.592, 9.947, 1.478], [0.87, 7.303, 6.103], [7.326, 5.126, 0.621], [6.137, 3.851, 6.39], [5.311, 4.674, 3.063], [7.542, 0.674, 2.251], [8.65, 3.545, 3.775]]}}, "run_times": ["melt and quench on the learned potential PET-MAD-S 1.6, 3 runs (98 to 103 atoms): 2,195 to 3,786 s each on 16 vCPUs (AMD EPYC, Intel Xeon).", "r²SCAN response to a field in our DFT code, 4 runs (98 to 103 atoms): 29 to 32 s each on one H100."]}